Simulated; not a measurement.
{"formula": "ZnS", "space_group": "P3m1", "property": "electronic permittivity and Born charges", "method": {"name": "HSE06 perturbation theory, with the ions held, on the structure from r²SCAN", "program": "dft", "known_error": "In our tests of HSE06 on 19 crystals without moments, the electronic permittivity was typically 2% from the measured one, and at worst 35% too low."}, "notes": ["Those differ slightly, which adds to the error of any difference between the runs, and can by itself fail a check.", "The indices and the reflectance, at normal incidence, hold well below the gap and above the vibrations, and the polarisability is by Clausius and Mossotti's relation. A single permittivity is a mean over directions, and the single index and the reflectance follow from the mean electronic permittivity. The principal indices are listed lowest first, and the birefringence is their spread.", "Tensors have x along a and y in the plane of a and b, and a Born tensor is that of the atom at its site's listed position, with a row for each direction of the field. An element's sites are numbered in the structure's order.", "The structure's stability wasn't tested in HSE06.", "The remaining notes are on the crystal's structure and ground state.", "The gap in r²SCAN is typically 20 to 30% too narrow, by our tests."], "caution": "Some of these results are doubtful; see the notes after them.", "values": {"electronic_permittivity": 5.13, "refractive_index": 2.27, "principal_refractive_indices": [2.264, 2.264, 2.27], "birefringence": 0.006, "reflectance_below_the_gap": 0.15, "electronic_polarisability_Å3_per_formula_unit": 5.41, "electronic_permittivity_tensor": [[5.12, 0, 0], [0, 5.12, 0], [0, 0, 5.15]], "born_charges_e": [{"site": "Zn1", "mean": 2.01, "tensor": [[2.0, 0, 0], [0, 2.0, 0], [0, 0, 2.01]]}, {"site": "Zn2", "mean": 1.98, "tensor": [[1.96, 0, 0], [0, 1.96, 0], [0, 0, 2.03]]}, {"site": "Zn3", "mean": 2.0}, {"site": "Zn4", "mean": 2.0, "tensor": [[1.99, 0, 0], [0, 1.99, 0], [0, 0, 2.01]]}, {"site": "Zn5", "mean": 1.99, "tensor": [[1.97, 0, 0], [0, 1.97, 0], [0, 0, 2.04]]}, {"site": "Zn6", "mean": 2.0}, {"site": "Zn7", "mean": 2.0, "tensor": [[2.0, 0, 0], [0, 2.0, 0], [0, 0, 2.01]]}, {"site": "Zn8", "mean": 2.0}, {"site": "S1", "mean": -2.0, "tensor": [[-1.98, 0, 0], [0, -1.98, 0], [0, 0, -2.02]]}, {"site": "S2", "mean": -1.99, "tensor": [[-1.98, 0, 0], [0, -1.98, 0], [0, 0, -2.02]]}, {"site": "S3", "mean": -2.0}, {"site": "S4", "mean": -1.99, "tensor": [[-1.96, 0, 0], [0, -1.96, 0], [0, 0, -2.04]]}, {"site": "S5", "mean": -2.0}, {"site": "S6", "mean": -2.0}, {"site": "S7", "mean": -2.0}, {"site": "S8", "mean": -2.0}]}, "measured": ["Measured on ZnS (phase not stated): electronic permittivity 5.2 (optical dielectric constant).", "Measured on ZnS (phase not stated): electronic permittivity 5.13 (square of refractive index).", "Measured on ZnS (phase not stated): electronic permittivity 5.17.", "Measured on ZnS (zincblende, F-43m): refractive index 2.37 (average index).", "Measured on ZnS (sphalerite, F-43m): refractive index 2.35 (at 589 nm).", "Measured on ZnS (wurtzite, P63mc): size of the birefringence 0.004 (single crystal, at 1400 nm)."], "structure": {"cell": {"a": 3.81, "c": 24.91}, "sites": [["Zn", "1a", 0, 0, 0], ["Zn", "1a", 0, 0, 0.2504], ["Zn", "1a", 0, 0, 0.6253], ["Zn", "1b", "1/3", "2/3", 0.1251], ["Zn", "1b", "1/3", "2/3", 0.3755], ["Zn", "1b", "1/3", "2/3", 0.7502], ["Zn", "1c", "2/3", "1/3", 0.5004], ["Zn", "1c", "2/3", "1/3", 0.8751], ["S", "1a", 0, 0, 0.0937], ["S", "1a", 0, 0, 0.3442], ["S", "1a", 0, 0, 0.719], ["S", "1b", "1/3", "2/3", 0.2189], ["S", "1b", "1/3", "2/3", 0.4691], ["S", "1b", "1/3", "2/3", 0.8439], ["S", "1c", "2/3", "1/3", 0.594], ["S", "1c", "2/3", "1/3", 0.9688]], "relaxed_in": "r²SCAN", "starting_structure": "a calculated one from the Materials Project"}, "ground_state": {"method": "r²SCAN", "program": "dft", "energy_above_hull_meV_per_atom": 0, "magnetic_order": "none"}, "notes_on_the_results": {"notes": ["The field's k-mesh was a little too coarse. So HSE06's response is corrected by two thirds of the change that r²SCAN shows from that mesh to a converged one, since HSE06's electronic permittivity changed by about that share in our tests. Uncorrected, the mean electronic permittivity is 5.07."]}, "run_times": {"this_property": ["HSE06 single point (16 atoms, 25 k-points): 23 s on 16 vCPUs (AMD EPYC).", "HSE06 DFPT permittivity and Born charges with their ground state (16 atoms, 25 k-points): 3.0 min on 32 vCPUs (AMD EPYC).", "r²SCAN DFPT permittivity and Born charges with their ground state (16 atoms, 25 k-points): 28 s on 16 vCPUs (AMD EPYC).", "r²SCAN DFPT permittivity and Born charges with their ground state (16 atoms, 98 k-points, further k-points of its own for the field's response): 42 s on 16 vCPUs (AMD EPYC).", "Together these used 2.0 vCPU-hours."]}}